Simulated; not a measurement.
{"property": "capture of carriers at a defect's level", "host": "monoclinic HfO₂", "formula": "HfO2", "space_group": "P2_1/c", "defect": "C on a site of O next to Lu on a site of Hf", "symbol": "C_O–Lu_Hf", "level": "(+2/+1)", "lies_on": "site 2 of O's 2 kinds (3 Hf at a mean 2.08 Å in the crystal)", "series": ["Capture at the levels of C_O–Lu_Hf in monoclinic HfO₂", "Capture at the (+2/+1) level of C_O in monoclinic HfO₂, alone and with a neighbouring defect", "Capture at the (+2/+1) level of Lu_Hf in monoclinic HfO₂, alone and with a neighbouring defect"], "method": "Every value is calculated by DFT, and not measured, in our plane-wave PAW DFT code. Each is under its method's name: the screened hybrid HSE06; DD-r²SCAN, which is r²SCAN with a share of 1/ε∞ = 0.22 of unscreened exact exchange; the middle-range hybrid HISS; or plain r²SCAN, whose gap is too narrow. The cell has 144 sites, on r²SCAN's lattice, with one mean-value k-point and smooth cutoffs centred on 510 eV (HSE06 and HISS) and 540 eV (DD-r²SCAN and r²SCAN). Each charge's start came from a search of many sites, shapes and spins in r²SCAN and HSE06, on an earlier build. HSE06 relaxed those starts. To find two states that a downhill path joins, one charge's structure is then given the other charge and relaxed. Each method relaxed both states at those spins, and followed each along the line through the minima, with closed shells kept unpolarised. Lower electronic states were searched for at both minima's structures, and not at the other points. The points take a looser SCF tolerance than the default, which moved a test's energy by under 0.2 meV. Where the carrier leaves its orbital on the defect, the difference of the two curves is extended as a straight line. Levels have Kumagai and Oba's correction (Phys. Rev. B 89, 195205), and count from that method's own band edges. The ions beyond the cell are added, as a second vibration that a point charge displaces, to the relaxation energies, Huang–Rhys factors, light, barriers and cross-sections. Cross-sections follow Alkauskas, Yan and Van de Walle (Phys. Rev. B 90, 075202), on each method's anharmonic curves. All take HSE06's electron–phonon coupling with the bands within 26 meV of the edge, uncorrected for the cell's charge, and a point charge's Sommerfeld factor at HSE06's harmonic mean mass. That analysis is by our own code. There is no spin–orbit coupling, dispersion term, vibrational entropy or narrowing of the gap by vibrations.", "lab_check": {"result": "This kind missed most of the marks that were set before it was compared with measurements. Only its levels passed. The figures are HSE06's, mostly for Si, Ge and GaN, and no gate oxide or silicon nitride was checked.", "levels": "Passed in HSE06 and DD-r²SCAN, and missed in the other two. 55 of 57 were found, and missed by 0.13 eV on average (10% of the gap), and by up to 0.67. DD-r²SCAN's missed by 0.13, HISS's by 0.18 and r²SCAN's by 0.28. Differences within a host missed by 0.14 eV, which is 90% of their mean size, though those over 0.2 eV had the right sign in 93% of pairs. The only three in oxides (Ga₂O₃ and ZnO) were all about 0.4 eV too shallow (34 to 71% of their depth). HSE06's gaps of GaN and AlN are 8% too narrow, and the other hybrids' 5 to 16% too wide. Oxides' gaps may be further off.", "relaxation_energies": "Missed. 20 were too large by 0.17 eV on average (53% of the measured mean), as an offset and not a factor, and the other hybrids' were larger still. In GaN about 0.07 eV of that comes from how the measured ones are defined. Changes within a host were good to 28%, and those over 0.1 eV had the right sign in 96% of pairs. Ten phonon energies were 37% too low, largely as they leave out the ions beyond the cell.", "light": "Missed. All 16 energies were too low, by 0.45 eV on average (17%; DD-r²SCAN's missed by 12% and HISS's by 11%) and by up to 1.3 in ZnO, though changes over 0.2 eV within a host all had the right sign. Ten widths in GaN were within 11% on average, but their order was unreliable.", "cross_sections": "Missed badly. 30 of 44 got a value. The 16 that release under three times their relaxation energy were off by a median factor of 10, and by up to 10⁵. The other 14 were off by a median factor of about 6,000, and by up to 10¹⁰ or more, nearly all too low, as were all 7 at attractive centres.", "barriers": "Missed. The cross-sections' own had a value for only 11, which missed by 0.02 eV on average, or as much as their size. Of the 16 classical barriers on the curves, 8 were under 0.1 eV, and the rest were 0.12 to 2.3 eV. So a high barrier or a small cross-section here doesn't show that the real capture is slow."}, "known_error": "A random sample, of 69 levels of 25 defects, was repeated in HSE06 in a cell about twice as large, at one k-point. In gaps over 2 eV the levels moved by 0.3% of the gap on average, the relaxation energies by 1.5% of their mean and the barriers by 5% of theirs. In narrower gaps those were 1.3%, 7% and 27%, the last mostly in a few cases. Cross-sections typically moved under twofold, but at worst by over 10⁵ (in Ge). By the later, fuller set of those repeats, about one in nine distances between the minima, and one in seven Huang–Rhys factors, moved by 10% or more. Searching 26 crossings in all coordinates changed their barriers by about 20% of their mean, and lowered 5 by over 0.1 eV. In a small cell, VASP's HSE06 repeated 172 sums of the two relaxation energies to 0.3% of their mean in the wider gaps, and to 0.5% in the narrower. In one more it ended in another electronic state, and was 55% higher. A barrier that rests on an extended curve is rough. Searching 61 defects again, with three times the random moves, found a lower state at 7 of their 183 stable charges (4%).", "definitions": "Q is the mass-weighted distance along the straight line from the higher charge's minimum (x = 0) to the lower's (x = 1). A charge's relaxation energy is its energy at the other's structure above its own minimum. Its phonon energy is from the cell's curvature along Q about that minimum, and its Huang–Rhys factor counts the phonons in its relaxation. A barrier on the curves is the least classical energy at which the two states meet, with the carrier at its band's edge. Tunnelling or a crossing off the line can make a real activation energy far lower, and a repulsive centre's field adds to it. Marcus's is (released − λ)²/4λ, for the mean relaxation energy λ, where the two are within twofold. A capture is inverted if it releases more than the final charge's relaxation energy. Light's energies are vertical ones, between the level and that band's edge. They're given where they lie in the gap and both charges keep the carrier on the defect, and don't show that it glows. A width is at half height, for a Gaussian. It takes one vibration along the line for all those in the cell, and so is narrower than they would give wherever soft and stiff ones both take part. A cross-section is for direct capture by many phonons alone, into one final structure, and is the coefficient over √(3kT/m), with the density-of-states mass. It leaves out capture through excited or hydrogen-like states, other vibrations, Auger capture and light, so a real one can be far larger. The carrier is taken to be in its band, though many oxides trap holes by themselves. A host's atom between the sites, with an empty site beside it, has sometimes just swung aside by about 1 Å, with its bonds whole. A small v is a vacancy.", "notes_with_values_in_HSE06_unless_they_name_another_method": ["In this host HSE06 traps a hole with no defect, about 0.11 eV from its band's edge. So a defect binds one only by as much as its level is deeper than that.", "Some of these results are doubtful; see the notes after them."], "band_gap_eV": {"HSE06": 5.72, "DD-r²SCAN": 6.58, "HISS": 6.58, "r²SCAN": 4.59}, "level_above_valence_band_eV": {"HSE06": 3.29, "DD-r²SCAN": 3.79, "HISS": 3.91, "r²SCAN": 2.52}, "distance_between_the_minima_u½Å": {"HSE06": 2.23, "DD-r²SCAN": 2.25, "HISS": 2.24, "r²SCAN": 2.19}, "longest_move_of_an_atom_Å": {"HSE06": 0.14, "DD-r²SCAN": 0.15, "HISS": 0.14, "r²SCAN": 0.15}, "part_of_each_relaxation_energy_from_ions_beyond_the_cell_eV": 0.28, "states": [{"charge": 2, "net_spin_μB": 1, "structure_in_HSE06": "One Lu lies on a 7-fold site of Hf, with 6 O at 2.12 to 2.27 Å and 1 C at 2.65 Å. One C lies between the sites, with 2 O at 1.36 to 1.41 Å, 2 Hf at 2.29 to 2.49 Å and 1 Lu at 2.65 Å. A 3-fold site of O is empty, 2.21 Å from the Lu and 1.07 Å from the C. Those two atoms are 2.65 Å apart. Of the host's other atoms, these have drawn apart: Hf–O from 2.14 to 3.14 Å.", "relaxation_energy_eV": {"HSE06": 1.17, "DD-r²SCAN": 1.22, "HISS": 1.25, "r²SCAN": 1.11}, "phonon_energy_meV": {"HSE06": 40, "DD-r²SCAN": 40, "HISS": 41, "r²SCAN": 39}, "Huang_Rhys_factor": {"HSE06": 26.0, "DD-r²SCAN": 27.0, "HISS": 27.0, "r²SCAN": 25.0}}, {"charge": 1, "net_spin_μB": 0, "structure_in_HSE06": "One Lu lies on a 7-fold site of Hf, with 6 O at 2.13 to 2.26 Å and 1 C at 2.58 Å. One C lies 0.94 Å from a 3-fold site of O, with 2 O at 1.47 to 1.52 Å, 2 Hf at 2.21 to 2.33 Å and 1 Lu at 2.58 Å. Those two atoms are 2.58 Å apart. Of the host's other atoms, these have drawn apart: Hf–O from 2.14 to 3.11 Å.", "relaxation_energy_eV": {"HSE06": 1.09, "DD-r²SCAN": 1.13, "HISS": 1.17, "r²SCAN": 1.02}, "phonon_energy_meV": {"HSE06": 37, "DD-r²SCAN": 37, "HISS": 38, "r²SCAN": 36}, "Huang_Rhys_factor": {"HSE06": 25.0, "DD-r²SCAN": 26.0, "HISS": 27.0, "r²SCAN": 24.0}}], "electron_capture": {"reaction": "C_O–Lu_Hf(+2) + e⁻ → C_O–Lu_Hf(+1)", "centre": "attractive", "energy_released_eV": {"HSE06": 2.43, "DD-r²SCAN": 2.79, "HISS": 2.67, "r²SCAN": 2.07}, "Marcus's_barrier_eV": {"HSE06": 0.37, "DD-r²SCAN": 0.56, "HISS": 0.44, "r²SCAN": 0.23}, "emitted_light_eV": {"HSE06": 1.34, "DD-r²SCAN": 1.66, "HISS": 1.5, "r²SCAN": 1.04}, "its_width_at_0_K_eV": {"HSE06": 0.53, "DD-r²SCAN": 0.54, "HISS": 0.55, "r²SCAN": 0.51}, "absorbed_light_that_frees_the_carrier_eV": {"HSE06": 3.6, "DD-r²SCAN": 4.01, "HISS": 3.92, "r²SCAN": 3.18}, "doubts_on_the_cross_section": "An attractive centre often captures much faster through its hydrogen-like states.", "direct_multiphonon_cross_section_at_300_K_cm²": {"HSE06": 4.3e-18, "DD-r²SCAN": 4.7e-20, "HISS": 9.5e-19, "r²SCAN": 1.4e-16}, "its_range_among_the_hybrids_in_decades": 2.0, "in_HSE06": {"coupling_eV_per_u½Å": 0.024, "coupling_taken_at": "C_O–Lu_Hf(+1)", "Sommerfeld_factor_at_300_K": 21.0, "coefficient_at_300_K_cm³_per_s": 4e-11, "cross_section_cm²": {"150 K": 2e-18, "450 K": 1.4e-17}, "its_activation_energy_near_300_K_eV": 0.06}}, "hole_capture": {"reaction": "C_O–Lu_Hf(+1) + h⁺ → C_O–Lu_Hf(+2)", "centre": "repulsive", "energy_released_eV": {"HSE06": 3.29, "DD-r²SCAN": 3.79, "HISS": 3.91, "r²SCAN": 2.52}, "Marcus's_barrier_eV": {"HSE06": 1.03, "DD-r²SCAN": 1.46, "HISS": 1.5, "r²SCAN": 0.49}, "emitted_light_eV": {"HSE06": 2.12, "DD-r²SCAN": 2.57, "HISS": 2.65, "r²SCAN": 1.4}, "its_width_at_0_K_eV": {"HSE06": 0.57, "DD-r²SCAN": 0.58, "HISS": 0.59, "r²SCAN": 0.55}, "absorbed_light_that_frees_the_carrier_eV": {"HSE06": 4.38, "DD-r²SCAN": 4.92, "HISS": 5.08, "r²SCAN": 3.54}, "doubts_on_the_cross_section": "The coupling along the line is very weak, as it is where symmetry forbids it, so other vibrations, or a band just past the edge, may carry the capture.", "direct_multiphonon_cross_section_at_300_K_cm²": {"HSE06": "under 1e-24", "DD-r²SCAN": "under 1e-24", "HISS": "under 1e-24", "r²SCAN": 1e-23}, "in_HSE06": {"coupling_eV_per_u½Å": 0.0029, "coupling_taken_at": "C_O–Lu_Hf(+2)", "Sommerfeld_factor_at_300_K": 0.0014}}, "agreement_between_methods": {"the_level_lies": {"in the gap's upper half": "HSE06, DD-r²SCAN, HISS and r²SCAN"}, "the_lower_barrier_on_the_curves_is": {"the electron's": "HSE06, DD-r²SCAN, HISS and r²SCAN"}, "the_electron's_capture_is": {"inverted": "HSE06, DD-r²SCAN, HISS and r²SCAN"}, "the_hole's_capture_is": {"inverted": "HSE06, DD-r²SCAN, HISS and r²SCAN"}, "range_of_λ_among_the_hybrids_as_percent_of_its_mean": 7}, "atoms_in_HSE06": {"orbital_that_takes_the_carrier": "By Löwdin's projections at x = 0.5 and one k-point, which can make like atoms differ, it has 45% on C1 (mostly p), 14% on Hf2 (mostly d), 10% on O1 (mostly p), 10% on Hf1 (mostly d) and 6% on O2 (mostly p), and 1% on the half of the atoms that is furthest from the defect.", "bonds_and_near_distances_that_change_most_Å_from_+2_to_+1": ["Hf1–C1 2.493 → 2.332", "Hf3–O2 2.538 → 2.404", "O2–C1 1.409 → 1.519", "O1–C1 1.363 → 1.471", "O11–Hf2 2.085 → 2.171", "Hf2–C1 2.294 → 2.214"], "columns": "atom | place at x = 0, in Å from the defect's middle | move to x = 1, in Å | moments at x = 0 and 1, in μB | Bader charges likewise", "nearest_atoms": ["Lu1 | -0.70 0.81 -1.17 | 0.00 -0.04 0.02 | 0.01 0.00 | 2.23 2.22", "C1 | 0.60 -0.86 0.43 | -0.01 0.12 0.07 | 0.42 0.00 | 0.50 -0.09", "O1 | 0.58 -1.04 -0.92 | 0.01 0.03 -0.02 | 0.13 0.00 | -1.30 -1.26", "O2 | 0.79 -2.03 1.18 | 0.00 0.01 0.10 | 0.10 0.00 | -1.28 -1.24", "O4 | -1.36 2.22 -2.64 | 0.00 -0.01 0.01 | 0.00 0.00 | -1.40 -1.41", "Hf1 | 1.95 1.16 1.01 | -0.03 -0.04 -0.02 | 0.08 0.00 | 2.70 2.67", "O5 | -1.77 2.29 0.06 | -0.01 -0.01 0.01 | 0.00 0.00 | -1.41 -1.41", "Hf2 | -1.34 -1.49 1.48 | 0.05 0.02 -0.06 | 0.13 0.00 | 2.66 2.61", "O6 | -1.63 -0.41 -2.81 | -0.02 0.00 -0.01 | 0.00 0.00 | -1.42 -1.42", "O7 | -2.24 -0.43 -0.09 | -0.05 -0.01 -0.03 | 0.01 0.00 | -1.41 -1.41", "O8 | 3.04 -0.44 -0.18 | 0.05 0.00 -0.01 | 0.02 0.00 | -1.39 -1.38", "Hf3 | 1.41 -1.79 3.63 | -0.02 0.00 -0.04 | 0.01 0.00 | 2.77 2.77", "O11 | -2.16 -3.01 2.65 | 0.00 -0.02 0.00 | 0.01 0.00 | -1.40 -1.41"]}, "curves_in_HSE06": {"columns": "x | Q in u½Å | the cell's energy in eV above its own minimum, of C_O–Lu_Hf(+2) | of C_O–Lu_Hf(+1). Brackets mark a point that the curve leaves out, as one charge's electrons are changing their state there or before it, and a dash one that wasn't obtained.", "points": ["-1.60 | -3.58 | 2.601 | (5.030)", "-1.19 | -2.65 | 1.407 | 3.696", "-0.79 | -1.76 | 0.608 | 2.525", "-0.39 | -0.87 | 0.146 | 1.542", "0.00 | 0.00 | 0.000 | 0.802", "0.25 | 0.56 | 0.058 | 0.452", "0.50 | 1.11 | 0.228 | 0.201", "0.75 | 1.67 | 0.506 | 0.050", "1.00 | 2.23 | 0.888 | 0.000", "1.42 | 3.16 | 1.745 | 0.140", "1.86 | 4.15 | 2.949 | 0.601", "2.32 | 5.16 | 4.450 | 1.402", "2.79 | 6.22 | (6.012) | 2.603"]}, "host_crystal": {"primitive_cell_Å": ["5.1136 0.0000 -0.0068", "0.0000 5.1816 0.0000", "-0.8647 0.0000 5.2237"], "supercell_matrix": [[-1, 2, -1], [1, 2, 1], [2, -1, -1]], "nearest_image_Å": 12.4, "means_over_directions_in_r²SCAN": {"optical_permittivity": 4.55, "static_permittivity": 17.6, "mean_longitudinal_optical_phonon_meV": 83}, "masses_of_one_band_and_valley_in_HSE06": {"electron": {"density_of_states": 1.6, "harmonic_mean": 1.3}, "hole": {"density_of_states": 3.1, "harmonic_mean": 2.7}}}, "notes_on_the_results": {"notes_with_values_in_HSE06_unless_they_name_another_method": ["In C_O–Lu_Hf(+2), C has left its site.", "C_O–Lu_Hf(+1) is never the lowest charge (a negative U), by at least 0.14 eV: +2 and 0 are equal at 3.15 eV from the valence band's edge.", "In the search for starts C_O–Lu_Hf(+1) had another spin within 0.1 eV, so its spin is undecided.", "In r²SCAN the search's lowest C_O–Lu_Hf(+1) had a net spin of 2 μB, but that method's values here are at HSE06's spin."]}, "run_times": ["HSE06 relaxation and search for lower electronic states in our DFT code, 3 runs (144 atoms): 34 to 41 s each on one H100.", "HSE06 in our DFT code: both charges' relaxations, the points of both curves, and the searches for lower electronic states (144 atoms): 262 s on one H100.", "HSE06 relaxation of the perfect supercell, and band edges in the primitive cell, in our DFT code (144 atoms): 19 s on one H200.", "HSE06 electron–phonon couplings with the band edges in our DFT code (144 atoms): 153 s on one H100.", "DD-r²SCAN in our DFT code: both charges' relaxations, the points of both curves, and the searches for lower electronic states (144 atoms): 303 s on one H100.", "DD-r²SCAN relaxation of the perfect supercell, and band edges in the primitive cell, in our DFT code (144 atoms): 17 s on one H200.", "HISS in our DFT code: both charges' relaxations, the points of both curves, and the searches for lower electronic states (144 atoms): 428 s on one H100.", "HISS relaxation of the perfect supercell, and band edges in the primitive cell, in our DFT code (144 atoms): 49 s on one H200.", "r²SCAN in our DFT code: both charges' relaxations, the points of both curves, and the searches for lower electronic states (144 atoms): 1,399 s on 32 vCPUs (AMD EPYC 9755).", "r²SCAN relaxation of the perfect supercell, and band edges in the primitive cell, in our DFT code (144 atoms): 20 s on 32 vCPUs (AMD EPYC)."]}